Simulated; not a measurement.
{"formula": "Li2SrGeO2S2", "space_group": "C2", "property": "relaxed structure and formation energy", "method": {"name": "r²SCAN", "program": "dft", "known_error": "On compounds other than oxides and halides in our tests, it missed measured formation enthalpies by 0.06 eV per atom and volumes by 1.6% on average. Its competing phases and elements may have used any of our builds. Put on one zero, their energies agreed within 0.13 meV per atom in nine of ten, but about one magnetic run in fifty ended in another state."}, "notes": ["The hull is built from a list of measured and predicted phases of these elements, in the same method. Most of those were relaxed by a learned potential and then loosely by DFT, which in a few left the potential's cell as it was.", "Our list of phases has no other structure of this formula, so none was compared.", "The gap in r²SCAN is typically 20 to 30% too narrow, by our tests."], "caution": "Some of these results are doubtful; see the notes after them.", "values": {"formation_energy_eV_per_atom": -1.9, "energy_above_hull_meV_per_atom": 56, "cohesive_energy_eV_per_atom": 4.45, "band_gap_eV": 4.08, "gap_is_direct": false, "least_direct_gap_eV": 4.11, "density_g_per_cm3": 3.21, "volume_Å3_per_atom": 17.47, "magnetic_order": "none", "dimensions_of_bonding": 3, "is_polar": true, "nearest_neighbours_Å": {"Ge–O": 1.75, "Li–O": 1.84, "Ge–S": 2.23, "Sr–O": 2.56}, "neighbours": {"Li": "2 O at 1.84 and 1.88 Å (122° apart) and 2 S at 2.46 and 2.82 Å [LiO₂S₂, with angles of 86 to 127°]", "Sr": "2 O at 2.56 Å (169° apart) and 6 S (2 at 3.16, 2 at 3.21 and 2 at 3.35 Å) [SrO₂S₆ cube]", "Ge": "2 O at 1.75 Å (111° apart) and 2 S at 2.23 Å [GeO₂S₂ tetrahedron, angles 103 to 116°]", "O": "1 Ge at 1.75 Å, 2 Li at 1.84 and 1.88 Å and 1 Sr at 2.56 Å", "S": "1 Ge at 2.23 Å, 2 Li at 2.46 and 2.82 Å and 3 Sr (1 at 3.16, 1 at 3.21 and 1 at 3.35 Å)"}, "shortest_distances_of_other_pairs_Å": {"Li–Ge": 2.92, "Li–Li": 3.05, "Li–Sr": 3.38, "Sr–Ge": 3.48}, "lowest_mixture_of_other_formulas": [{"formula": "Li2GeO3", "space_group": "C2/c", "share_of_atoms": 0.5, "formation_energy_eV_per_atom": -2.133, "structure_is_by_analogy": true}, {"formula": "Li2SrGeS4", "space_group": "I-42m", "share_of_atoms": 0.333, "formation_energy_eV_per_atom": -1.436}, {"formula": "SrS", "space_group": "Fm-3m", "share_of_atoms": 0.167, "formation_energy_eV_per_atom": -2.464, "structure_is_from": "the Materials Project"}], "energy_above_that_mixture_meV_per_atom": 56}, "structure": {"cell": {"a": 9.163, "b": 5.259, "c": 6.496, "beta": 116.74}, "sites": [["Li", "4c", 0.1735, 0, 0.522], ["Sr", "2a", 0, 0.2909, 0], ["Ge", "2b", 0, 0.5261, 0.5], ["O", "4c", 0.1331, 0.3375, 0.4383], ["S", "4c", 0.1161, 0.7745, 0.8095]], "relaxed_in": "r²SCAN", "before_relaxation": {"source": "a calculated one from the Open Quantum Materials Database", "space_group": "C2", "cell": {"a": 9.434, "b": 5.701, "c": 5.842, "beta": 121.87}, "sites": [["Li", "4c", 0.2485, 0, 0.6747], ["Sr", "2a", 0, 0.0628, 0], ["Ge", "2b", 0, 0.4446, 0.5], ["O", "4c", 0.1353, 0.2715, 0.4409], ["S", "4c", 0.1456, 0.6776, 0.8539]]}}, "notes_on_the_results": {"notes": ["DFT reaches this structure both by itself and after a learned potential has taken the relaxation's first steps. No distortion of lower symmetry was looked for, except any that an order of spins or orbitals brings, so the crystal may be unstable against one.", "The crystal's relaxation moved far from the starting structure.", "Through its 2 O and 2 S, Li shares edges with 1 Li, 2 Sr and 1 Ge, and corners with 2 Li (Li–O–Li 110°), 4 Sr and 2 Ge. Through its 2 O and 6 S, Sr shares edges with 4 Li, 6 Sr and 2 Ge, and corners with 8 Li and 4 Ge. Through its 2 O and 2 S, Ge shares edges with 2 Li and 2 Sr, and corners with 4 Li and 4 Sr.", "The formation energy is relative to bcc Li, fcc Sr (ferromagnetic in r²SCAN, unlike the real metal; the moments lower that metal by about 8 meV per Sr atom), diamond Ge, O₂ molecules and orthorhombic S₈.", "The Li₂GeO₃ in the mixture lies 5 meV per atom below a measured form, which is in space group Cmc2_1 (COD 8103600).", "No moments survive from a start with parallel spins.", "The band gap is indirect, from a point near k = (1, 0, −0.39) to Γ. The least direct gap lies at Γ. Here k is in the reciprocal axes of the conventional cell."]}, "run_times": {"relaxation_and_ground_state": ["The learned potential PET-MAD, first guess at the structure, which DFT may not use (8 atoms): 17 s on 4 vCPUs (Intel Xeon).", "r²SCAN single point, 3 runs (8 atoms): from 6 s (288 k-points) to 8 s (72 k-points, spin-polarised) on 4 vCPUs, summing to 21 s.", "r²SCAN relaxation, 4 runs (8 atoms): from 6 s (45 k-points, 2 steps) to 24 s (72 k-points, 13 steps) on 4 vCPUs (Intel Xeon), summing to 56 s.", "r²SCAN single point with band energies, 2 runs (8 atoms, 60 k-points): 6 s (bands at 16 k-points) and 15 s (bands at 115 k-points) on 4 vCPUs (Intel Xeon).", "Together these used 7.7 vCPU-minutes."]}}